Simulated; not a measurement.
{"material": "amorphous SiO₂/largely crystalline HfO₂ with an oxide layer of Nb, at 3.6×10¹⁴ cations/cm²", "family": "thinner and thicker dipole layers between amorphous silica and largely crystalline hafnia", "design": {"dopant": "Nb", "codopant": null, "share": 50, "cations": 4}, "added_cations_1e14_per_cm2": {"Nb": 3.63}, "method": "Learned potentials made this structure. NEP89 quenched the two films, and PET-MAD relaxed them, and then, with every mass set to 25 u, melted the middle of the stack at 5000 K, held it at 3200 K for 4.5 ps, cooled it to 1400 K in 9 ps and then to 100 K, and relaxed it. r²SCAN at 500 eV (PAW, Γ point, dipole correction) then relaxed it for up to 12 steps, towards 0.12 eV/Å. Atoms tagged 0 stayed where the potentials put them, and those tagged 2 moved as one body. The undoped stacks' and crystalline oxides' values were calculated beforehand in the DFT code, with the same PAW files. A threshold shift is the vacuum step of a blank, which is the same stack with a layer of HfO₂, less this stack's. The blank's layer has as many cations as this one. What HSE06 adds to the blank is taken from a blank with eight. No cell was tested for whether bonds still join the silica to the hafnia.", "check_against_measurements": "At this dose the method failed its check. With La, Al and Y, mean shifts from the blank were 0.165 V off, where predicting no shift gives 0.166, though the three came out in the measured order. From the stack with no layer, which wasn't the check's zero, they were 0.05 V off. The measured values were interpolated or scaled from other doses, and the other elements and quantities are unchecked at this one. No measured shift was compared for Nb.", "limits": "There is no silicon channel, gate metal or fixed charge, and the layer was put at the interface by hand. The potentials have no explicit long-range electrostatics. PET-MAD's energies favour large dipoles more than r²SCAN's do, so it probably exaggerates differences between layers. The slab's free faces can set its gap. The melt's height is fixed by an assumed volume for each oxide, which the added thickness mostly repeats.", "note": "This is one small glass. Its step scatters from glass to glass by 0.6 to 1.2 V, depending on the layer, so only the mean of many is a prediction. A state's shares are as the DFT code divides it among the atoms, and another division would give other shares.", "zero_of_the_shifts": "The blank only adds HfO₂ to HfO₂, which should shift nothing, yet its vacuum step lies 0.21 ± 0.05 V from that of the stack with no layer, for an unknown cause. So the zero of these shifts is unsure by about that much, and those from the blank were mostly more negative than the measured ones.", "threshold_shift_of_all_cells_V": {"mean": -0.245, "standard_error": 0.067, "cells": 128, "mean_from_the_stack_with_no_layer": -0.032}, "r2SCAN": {"vacuum_step_hafnia_less_silica_eV": -1.776, "slab_gap_eV": 3.529, "highest_filled_state_shares": {"O": 0.95, "Si": 0.01, "Hf": 0.04, "Nb": 0.01}, "lowest_empty_state_shares": {"O": 0.37, "Si": 0.0, "Hf": 0.13, "Nb": 0.5}, "threshold_shift_V": 1.451, "largest_force_left_eV_per_angstrom": 0.095, "dopants": {"Nb": {"effective_coordination_number": 4.49, "oxygen_bond_angstrom": 1.909, "share_of_its_oxygens_on_Si": 0.16, "share_of_its_oxygens_on_Hf": 0.84}}, "Si_O_Si_bridges": 45, "oxygens_on_one_Si": 6, "O_O_bonds": 0}, "structure_from_the_learned_potentials": {"cell_angstrom": [10.5, 10.5, 29.0], "elements": "O Si O O O O Si O O O Si O O O Si O O Si O Si O Si O O O Si O Si Si O Si Si O O O O Si O O O O O Si O O O O O Si Si Si Si O O O O O O O O Si O O Si Si Si O O Si O Si O Hf O O O Hf Hf Hf O O O Hf Hf O O O Hf Hf O O Hf O O O O Hf O O Hf Hf Hf O O O O O O Hf O Hf O O O O O Hf O Hf Hf O Hf O Hf O O O O O O Hf O Hf O O O O O Hf Hf O O O O O O O O O O Nb Nb O Nb Nb O O O", "tags": "10101111011001011011101010001011110111000010000100101010010000010110110022222221112212211212111112211222112221112121212121212121221122121211121111111111111111", "positions_angstrom": [[6.725, 1.909, 13.638], [9.276, 6.598, 9.162], [2.554, 0.621, 11.44], [2.996, 5.014, 5.444], [7.107, 2.522, 11.137], [8.607, 8.366, 12.486], [0.156, 2.916, 12.489], [0.035, 10.095, 11.926], [1.563, 6.036, 7.175], [8.751, 6.348, 10.696], [1.342, 0.348, 12.548], [9.256, 2.443, 7.729], [2.486, 1.594, 9.169], [8.887, 0.248, 13.811], [8.118, 1.306, 7.618], [7.889, 0.03, 11.315], [3.95, 5.384, 12.327], [5.619, 5.34, 8.716], [5.292, 0.671, 10.708], [3.879, 10.35, 10.78], [9.05, 3.19, 12.721], [3.418, 9.474, 7.698], [3.352, 3.395, 13.738], [8.483, 7.932, 8.643], [4.587, 0.256, 13.976], [4.455, 5.193, 6.147], [5.246, 6.572, 5.785], [1.819, 4.564, 6.512], [3.687, 9.484, 13.462], [4.248, 5.209, 7.805], [5.715, 1.172, 14.672], [1.614, 2.722, 10.01], [1.122, 4.249, 12.697], [10.203, 0.689, 18.548], [0.328, 7.123, 9.108], [6.498, 6.754, 12.124], [8.966, 9.946, 12.407], [2.739, 3.536, 10.896], [0.644, 3.569, 9.016], [4.739, 2.2, 7.862], [10.146, 8.079, 6.734], [4.772, 8.794, 7.123], [8.153, 6.853, 12.158], [6.522, 4.073, 8.196], [7.016, 1.912, 6.584], [3.622, 9.763, 9.301], [6.17, 6.789, 8.243], [4.097, 9.191, 11.912], [5.922, 2.996, 7.105], [5.887, 7.631, 6.87], [6.877, 1.044, 10.551], [8.675, 8.676, 7.218], [5.239, 5.468, 15.583], [8.685, 10.321, 7.266], [0.416, 2.262, 11.015], [0.257, 4.085, 6.409], [2.465, 3.141, 7.033], [8.721, 5.916, 13.374], [2.119, 8.528, 7.552], [7.323, 1.287, 9.033], [10.026, 3.853, 7.862], [3.101, 0.407, 6.966], [5.366, 3.873, 5.845], [5.55, 5.438, 11.899], [0.922, 7.451, 7.614], [7.381, 3.012, 12.628], [6.429, 4.326, 12.746], [9.201, 5.213, 8.263], [2.8, 4.161, 12.421], [5.48, 5.214, 10.294], [3.167, 1.871, 7.713], [7.318, 8.254, 6.38], [9.717, 2.372, 22.026], [8.362, 9.376, 23.486], [3.111, 5.872, 23.496], [8.361, 5.871, 23.488], [9.729, 5.87, 22.019], [7.06, 4.119, 23.125], [9.729, 9.373, 22.018], [9.507, 9.289, 19.872], [0.034, 2.113, 16.48], [7.034, 9.68, 19.175], [1.815, 7.621, 23.126], [7.066, 7.622, 23.118], [9.444, 5.84, 19.866], [8.303, 0.636, 21.536], [5.912, 2.374, 23.554], [3.3, 0.514, 19.431], [8.032, 7.842, 19.352], [3.053, 4.114, 21.545], [2.648, 5.725, 15.683], [1.807, 0.624, 23.133], [7.49, 1.167, 17.489], [4.283, 9.272, 19.965], [9.409, 7.629, 17.888], [4.126, 7.007, 17.671], [5.726, 2.429, 18.035], [0.659, 2.372, 23.556], [5.582, 4.119, 21.741], [6.087, 6.072, 17.309], [3.911, 4.106, 15.532], [4.477, 5.872, 22.024], [0.333, 4.119, 21.743], [5.921, 5.877, 23.546], [7.746, 5.999, 16.157], [1.344, 7.117, 18.797], [3.066, 7.624, 21.542], [5.581, 0.626, 21.742], [4.465, 2.373, 22.033], [4.362, 2.428, 19.846], [0.225, 9.215, 17.922], [6.934, 6.11, 19.306], [5.922, 9.37, 23.548], [6.713, 0.105, 15.475], [5.592, 7.623, 21.73], [1.695, 8.383, 16.46], [7.06, 0.625, 23.125], [7.004, 2.396, 19.64], [4.476, 9.374, 22.026], [8.826, 1.042, 15.625], [3.103, 2.375, 23.514], [3.134, 7.653, 19.385], [8.304, 4.113, 21.537], [7.994, 4.253, 19.451], [0.67, 5.875, 23.55], [1.31, 4.358, 18.494], [3.111, 9.375, 23.498], [4.003, 3.713, 17.59], [0.333, 0.626, 21.742], [3.052, 0.636, 21.547], [3.065, 3.986, 19.363], [2.118, 9.904, 13.618], [1.808, 4.119, 23.132], [8.354, 2.374, 23.505], [1.964, 2.052, 19.012], [0.344, 7.622, 21.733], [6.792, 8.004, 17.48], [8.317, 7.624, 21.532], [8.34, 0.741, 19.415], [10.473, 5.863, 18.024], [9.653, 9.978, 16.426], [0.669, 9.369, 23.549], [4.63, 9.113, 16.468], [9.518, 2.557, 19.914], [9.343, 4.067, 17.958], [5.176, 2.278, 15.763], [8.485, 3.25, 15.276], [10.426, 5.521, 15.989], [2.038, 9.619, 18.84], [3.895, 5.789, 19.906], [6.115, 9.771, 17.215], [8.876, 5.052, 15.106], [3.817, 8.089, 14.268], [0.211, 2.561, 18.229], [3.185, 7.496, 15.97], [0.817, 1.693, 13.367], [4.842, 0.564, 18.077], [6.638, 4.18, 17.825]]}, "structure_after_r2SCAN": {"cell_angstrom": [10.5, 10.5, 29.0], "elements": "O Si O O O O Si O O O Si O O O Si O O Si O Si O Si O O O Si O Si Si O Si Si O O O O Si O O O O O Si O O O O O Si Si Si Si O O O O O O O O Si O O Si Si Si O O Si O Si O Hf O O O Hf Hf Hf O O O Hf Hf O O O Hf Hf O O Hf O O O O Hf O O Hf Hf Hf O O O O O O Hf O Hf O O O O O Hf O Hf Hf O Hf O Hf O O O O O O Hf O Hf O O O O O Hf Hf O O O O O O O O O O Nb Nb O Nb Nb O O O", "tags": "10101111011001011011101010001011110111000010000100101010010000010110110022222221112212211212111112211222112221112121212121212121221122121211121111111111111111", "positions_angstrom": [[6.753, 1.782, 13.575], [9.276, 6.598, 9.162], [2.602, 0.573, 11.45], [2.996, 5.014, 5.444], [7.174, 2.461, 11.133], [8.633, 8.293, 12.457], [0.203, 2.822, 12.495], [0.076, 10.009, 11.856], [1.563, 6.036, 7.175], [8.746, 6.306, 10.676], [1.376, 0.242, 12.517], [9.256, 2.443, 7.729], [2.486, 1.594, 9.169], [8.932, 0.154, 13.738], [8.118, 1.306, 7.618], [7.936, -0.046, 11.255], [3.989, 5.294, 12.358], [5.619, 5.34, 8.716], [5.333, 0.621, 10.731], [3.918, 10.303, 10.78], [9.1, 3.126, 12.727], [3.418, 9.474, 7.698], [3.438, 3.194, 13.637], [8.483, 7.932, 8.643], [4.6, 0.119, 13.922], [4.455, 5.193, 6.147], [5.246, 6.572, 5.785], [1.819, 4.564, 6.512], [3.706, 9.348, 13.402], [4.248, 5.209, 7.805], [5.768, 0.999, 14.592], [1.614, 2.717, 9.99], [1.183, 4.134, 12.737], [10.289, 0.487, 18.455], [0.328, 7.123, 9.108], [6.521, 6.681, 12.147], [9.009, 9.861, 12.339], [2.748, 3.532, 10.853], [0.644, 3.569, 9.016], [4.739, 2.2, 7.862], [10.146, 8.079, 6.734], [4.772, 8.794, 7.123], [8.171, 6.784, 12.146], [6.522, 4.073, 8.196], [7.016, 1.912, 6.584], [3.622, 9.763, 9.301], [6.17, 6.789, 8.243], [4.116, 9.088, 11.851], [5.922, 2.996, 7.105], [5.887, 7.631, 6.87], [6.91, 0.991, 10.544], [8.675, 8.676, 7.218], [5.291, 5.305, 15.471], [8.685, 10.321, 7.266], [0.442, 2.218, 11.001], [0.257, 4.085, 6.409], [2.465, 3.141, 7.033], [8.766, 5.829, 13.326], [2.119, 8.528, 7.552], [7.323, 1.287, 9.033], [10.026, 3.853, 7.862], [3.101, 0.407, 6.966], [5.366, 3.873, 5.845], [5.584, 5.363, 11.909], [0.922, 7.451, 7.614], [7.428, 2.928, 12.626], [6.465, 4.236, 12.742], [9.201, 5.213, 8.263], [2.849, 4.062, 12.402], [5.49, 5.189, 10.297], [3.167, 1.871, 7.713], [7.318, 8.254, 6.38], [9.78, 2.164, 21.899], [8.425, 9.168, 23.36], [3.174, 5.664, 23.369], [8.424, 5.664, 23.361], [9.792, 5.663, 21.892], [7.123, 3.912, 22.998], [9.792, 9.165, 21.891], [9.57, 9.083, 19.745], [0.123, 1.916, 16.391], [7.106, 9.474, 19.043], [1.878, 7.414, 22.999], [7.129, 7.415, 22.991], [9.511, 5.64, 19.744], [8.366, 0.428, 21.409], [5.975, 2.166, 23.427], [3.373, 0.306, 19.296], [8.103, 7.632, 19.222], [3.116, 3.906, 21.418], [2.688, 5.485, 15.521], [1.87, 0.416, 23.006], [7.566, 0.981, 17.374], [4.345, 9.068, 19.839], [9.473, 7.427, 17.755], [4.154, 6.785, 17.548], [5.802, 2.229, 17.937], [0.722, 2.164, 23.429], [5.645, 3.912, 21.614], [6.135, 5.853, 17.219], [4.001, 3.914, 15.427], [4.54, 5.664, 21.897], [0.396, 3.912, 21.616], [5.984, 5.669, 23.419], [7.808, 5.778, 16.093], [1.388, 6.94, 18.727], [3.129, 7.416, 21.415], [5.644, 0.418, 21.615], [4.528, 2.166, 21.906], [4.44, 2.227, 19.722], [0.29, 9.013, 17.786], [7.007, 5.901, 19.2], [5.986, 9.163, 23.421], [6.754, -0.094, 15.363], [5.655, 7.416, 21.603], [1.737, 8.114, 16.333], [7.123, 0.417, 22.998], [7.084, 2.177, 19.534], [4.54, 9.166, 21.899], [8.882, 0.893, 15.565], [3.166, 2.167, 23.387], [3.194, 7.452, 19.26], [8.367, 3.905, 21.41], [8.07, 4.044, 19.33], [0.733, 5.668, 23.423], [1.396, 4.171, 18.367], [3.174, 9.167, 23.371], [4.102, 3.569, 17.486], [0.396, 0.419, 21.616], [3.115, 0.428, 21.42], [3.14, 3.791, 19.243], [2.137, 9.765, 13.569], [1.871, 3.911, 23.005], [8.416, 2.166, 23.378], [2.055, 1.874, 18.908], [0.407, 7.415, 21.606], [6.834, 7.783, 17.376], [8.38, 7.416, 21.405], [8.407, 0.53, 19.286], [10.552, 5.67, 17.916], [9.71, 9.798, 16.319], [0.732, 9.162, 23.422], [4.673, 8.901, 16.376], [9.595, 2.35, 19.792], [9.428, 3.863, 17.854], [5.25, 2.094, 15.696], [8.535, 3.073, 15.227], [10.491, 5.337, 15.882], [2.132, 9.432, 18.655], [3.978, 5.59, 19.785], [6.165, 9.549, 17.087], [8.94, 4.877, 15.013], [3.85, 7.933, 14.167], [0.298, 2.368, 18.134], [3.231, 7.244, 15.834], [0.833, 1.568, 13.346], [4.916, 0.364, 17.955], [6.719, 3.967, 17.725]]}, "run_times": ["melt and quench of 2 cells with the learned potential PET-MAD, 64 runs (158 atoms): 1,985 to 5,702 s each on 4 vCPUs (AMD EPYC, Intel Xeon).", "r²SCAN relaxation, 128 runs (158 atoms): 85 to 743 s each on 16 vCPUs (AMD EPYC, Intel Xeon).", "HSE06 single point, 4 runs (158 atoms): 402 to 542 s each on 16 vCPUs (AMD EPYC)."]}